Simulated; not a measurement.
{"formula": "InF3", "space_group": "R-3c", "property": "relaxed structure and ground state", "method": {"name": "r²SCAN+rVV10", "program": "dft", "in_general": "The crystal is relaxed with density functional theory in a plane-wave PAW code, using r²SCAN+rVV10, with spin. That is r²SCAN, a meta-GGA functional, with the nonlocal rVV10 term for dispersion forces. DFT starts from a learned potential's guess (PET-MAD or PET-OMat) where that lies near the starting structure, and from the starting structure too where the guess goes far. A few collinear magnetic orders are tried wherever a moment survives, and the relaxation keeps the starting symmetry unless such an order lowers it. All this is at 0 K, for perfectly ordered crystals, without zero-point energy, spin–orbit coupling or a Hubbard U."}, "values": {"volume_Å3_per_atom": 13.96, "density_g_per_cm3": 5.11, "formation_energy_eV_per_atom": -2.832, "cohesive_energy_eV_per_atom": 4.16, "band_gap_eV": 5.12, "least_direct_gap_eV": 5.12, "magnetic_order": "none"}, "structure": {"cell": {"a": 5.126, "c": 14.723}, "sites": [["In", "6b", 0, 0, 0], ["F", "18e", 0.3477, 0, 0.25]], "relaxed_in": "r²SCAN+rVV10", "starting_structure": "a measured one from the Crystallography Open Database", "before_relaxation": {"space_group": "R-3c", "cell": {"a": 5.41, "c": 14.377}, "sites": [["In", "6b", 0, 0, 0], ["F", "18e", 0.3916, 0, 0.25]]}}, "measured": ["Measured at an unlisted temperature: a = 5.410 Å and c = 14.377 Å (Hoppe and Kissel, Journal of Fluorine Chemistry 24, 327, 1984; COD 1535574). The relaxed volume is 8.1% smaller. In the measured cell, the relaxed fractional coordinates put every atom within 0.24 Å of its measured place."], "notes_on_the_results": {"notes": ["Relaxed InF₃: space group R-3c, 8 atoms in the primitive cell, 13.96 Å³ per atom, 5.11 g/cm³", "Neighbours: In has 6 F at 2.07 Å [InF₆ octahedron]. F has 2 In at 2.07 Å (136° apart). The shortest In–In distance is 3.84 Å.", "DFT ends in this structure both from the starting structure and from a learned potential's guess.", "Formation energy: −2.832 eV per atom, from fcc In (space group Fm-3m) and F₂ molecules.", "Magnetism: no moments survive from a start with parallel spins.", "Band gap (r²SCAN+rVV10): 5.12 eV, direct, at Γ."]}, "run_times": {"this_calculation": ["r²SCAN+rVV10 single point, 3 runs (8 atoms): from 9 s (432 k-points) to 12 s (108 k-points, spin-polarised) on 4 vCPUs, summing to 33 s.", "r²SCAN+rVV10 relaxation, 2 runs (8 atoms, 6 steps): 23 s (108 k-points) and 24 s (4×4×4 k-mesh) on 4 vCPUs (AMD EPYC).", "r²SCAN+rVV10 single point with band energies, 2 runs (8 atoms, 108 k-points): 5 s (bands at 24 k-points) and 6 s (bands at 65 k-points) on 4 vCPUs (AMD EPYC).", "Together these used 6.1 vCPU-minutes."]}}